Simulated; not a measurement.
{"formula": "Cd3Mn5Cl16", "space_group": "Cm", "property": "electric field gradients and quadrupole couplings", "method": {"name": "r²SCAN+U (U = 1.7 eV on Mn)", "program": "dft", "known_error": "In our tests on 74 crystals, none a known magnet or with a U, 83 quadrupole couplings lay typically 10% from the measured ones, but small ones can be far off, and in four salts with nearly degenerate d orbitals Fe's Mössbauer splittings were mostly 1.6 to 3 times too large."}, "notes": ["The gradients are for atoms at rest. Vzz is the tensor's principal value of largest size. A coupling is the size of eQVzz/h, for the isotope's tabulated quadrupole moment Q (Stone, IAEA, INDC(NDS)-0833, 2021). A site's number counts its element's sites in the structure's order.", "The gradients are those of the magnetic state, whose order, uneven filling of the orbitals or slight distortion can give a site a gradient or an asymmetry that the structure's symmetry forbids. Where it makes a site's atoms differ, the largest is given. An NQR line leaves out the hyperfine field of that order, which would split it.", "The remaining notes are on the crystal's structure and ground state.", "In our tests on five chlorides and bromides, the gap in r²SCAN with a U was up to 1.5 eV too narrow.", "r²SCAN+U can choose the wrong magnetic order, or give one to a crystal that really has none."], "caution": "Some of these results are doubtful; see the notes after them.", "values": {"sites": {"Cd1": {"Vzz_1e21_V_per_m2": -2.08, "asymmetry": 0.52}, "Cd2": {"Vzz_1e21_V_per_m2": 1.75, "asymmetry": 0.85}, "Mn1": {"Vzz_1e21_V_per_m2": -0.58, "asymmetry": 0.02, "isotope": "55Mn", "quadrupole_coupling_size_MHz": 4.63, "highest_NQR_line_MHz": 1.39}, "Mn2": {"Vzz_1e21_V_per_m2": -0.43, "asymmetry": 0.41, "isotope": "55Mn", "quadrupole_coupling_size_MHz": 3.41, "highest_NQR_line_MHz": 0.992}, "Mn3": {"Vzz_1e21_V_per_m2": -0.4, "asymmetry": 0.54, "isotope": "55Mn", "quadrupole_coupling_size_MHz": 3.21, "highest_NQR_line_MHz": 0.916}, "Mn4": {"Vzz_1e21_V_per_m2": 0.81, "asymmetry": 0.85, "isotope": "55Mn", "quadrupole_coupling_size_MHz": 6.48, "highest_NQR_line_MHz": 1.76}, "Cl1": {"Vzz_1e21_V_per_m2": -10.1, "asymmetry": 0.49, "Vzz_axis": "at 79° to its shortest bond (to Mn)", "isotope": "35Cl", "quadrupole_coupling_size_MHz": 19.9, "highest_NQR_line_MHz": 10.3}, "Cl2": {"Vzz_1e21_V_per_m2": -3.37, "asymmetry": 0.21, "Vzz_axis": "at 55° to its shortest bond (to Mn)", "isotope": "35Cl", "quadrupole_coupling_size_MHz": 6.65, "highest_NQR_line_MHz": 3.35}, "Cl3": {"Vzz_1e21_V_per_m2": -3.04, "asymmetry": 0.01, "Vzz_axis": "at 45° to its shortest bond (to Mn)", "isotope": "35Cl", "quadrupole_coupling_size_MHz": 6.01, "highest_NQR_line_MHz": 3.01}, "Cl4": {"Vzz_1e21_V_per_m2": -9.38, "asymmetry": 0.49, "Vzz_axis": "at 84° to its shortest bond (to Mn)", "isotope": "35Cl", "quadrupole_coupling_size_MHz": 18.5, "highest_NQR_line_MHz": 9.64}, "Cl5": {"Vzz_1e21_V_per_m2": -2.75, "asymmetry": 0.08, "Vzz_axis": "at 42° to its shortest bond (to Mn)", "isotope": "35Cl", "quadrupole_coupling_size_MHz": 5.44, "highest_NQR_line_MHz": 2.72}, "Cl6": {"Vzz_1e21_V_per_m2": -3.23, "asymmetry": 0.18, "Vzz_axis": "along a", "isotope": "35Cl", "quadrupole_coupling_size_MHz": 6.39, "highest_NQR_line_MHz": 3.21}, "Cl7": {"Vzz_1e21_V_per_m2": -2.98, "asymmetry": 0.16, "Vzz_axis": "at 54° to its shortest bond (to Mn)", "isotope": "35Cl", "quadrupole_coupling_size_MHz": 5.89, "highest_NQR_line_MHz": 2.96}, "Cl8": {"Vzz_1e21_V_per_m2": -3.2, "asymmetry": 0.21, "Vzz_axis": "at 53° to its shortest bond (to Mn)", "isotope": "35Cl", "quadrupole_coupling_size_MHz": 6.32, "highest_NQR_line_MHz": 3.18}, "Cl9": {"Vzz_1e21_V_per_m2": -9.66, "asymmetry": 0.47, "Vzz_axis": "at 81° to its shortest bond (to Mn)", "isotope": "35Cl", "quadrupole_coupling_size_MHz": 19.1, "highest_NQR_line_MHz": 9.89}, "Cl10": {"Vzz_1e21_V_per_m2": -9.78, "asymmetry": 0.49, "Vzz_axis": "at 83° to its shortest bond (to Mn)", "isotope": "35Cl", "quadrupole_coupling_size_MHz": 19.3, "highest_NQR_line_MHz": 10.0}, "Cl11": {"Vzz_1e21_V_per_m2": -3.11, "asymmetry": 0.31, "Vzz_axis": "at 58° to its shortest bond (to Mn)", "isotope": "35Cl", "quadrupole_coupling_size_MHz": 6.14, "highest_NQR_line_MHz": 3.12}, "Cl12": {"Vzz_1e21_V_per_m2": -3.01, "asymmetry": 0.35, "Vzz_axis": "at 58° to its shortest bond (to Mn)", "isotope": "35Cl", "quadrupole_coupling_size_MHz": 5.95, "highest_NQR_line_MHz": 3.03}}}, "structure": {"cell": {"a": 13.087, "b": 7.537, "c": 11.809, "beta": 90.5}, "sites": [["Cd", "2a", 0, 0, 0], ["Cd", "4b", 0.0844, 0.2526, 0.5001], ["Mn", "2a", 0.3373, 0, 0.5014], ["Mn", "2a", 0.4998, 0, 0.7675], ["Mn", "2a", 0.8332, 0, 0.2648], ["Mn", "4b", 0.2528, 0.2526, 0.0004], ["Cl", "2a", 0.0012, 0, 0.3762], ["Cl", "2a", 0.1735, 0, 0.1129], ["Cl", "2a", 0.1738, 0, 0.616], ["Cl", "2a", 0.3354, 0, 0.8852], ["Cl", "2a", 0.4958, 0, 0.3781], ["Cl", "2a", 0.6564, 0, 0.6358], ["Cl", "2a", 0.6809, 0, 0.1276], ["Cl", "2a", 0.8294, 0, 0.8809], ["Cl", "4b", 0.0876, 0.2532, 0.8811], ["Cl", "4b", 0.2553, 0.2493, 0.3818], ["Cl", "4b", 0.4086, 0.2653, 0.131], ["Cl", "4b", 0.4211, 0.2294, 0.6322]], "relaxed_in": "r²SCAN+U (U = 1.7 eV on Mn)", "starting_structure": "a calculated one from the Alexandria database"}, "ground_state": {"method": "r²SCAN+U", "program": "dft", "energy_above_hull_meV_per_atom": 10, "magnetic_order": "ferrimagnetic"}, "notes_on_the_results": {"notes": ["By Löwdin's projections, Cl1's p orbital along the axis of Vzz holds 1.97 electrons, and the two across it 1.85 each on average; Cl10's p orbital along the axis of Vzz holds 1.97 electrons, and the two across it 1.85 each on average; Cl9's p orbital along the axis of Vzz holds 1.97 electrons, and the two across it 1.85 each on average. These counts move charge from anions to cations, so they compare only between sites with like neighbours, and to about 0.03 electron. In our tests an imbalance of under 0.2 electron followed the gradient poorly.", "Where the asymmetry is near 1, Vzz's sign and axis say little."]}, "run_times": {"this_property": ["r²SCAN+U single point with electric field gradients (24 atoms, 96 k-points, spin-polarised): 3.0 min on 16 vCPUs (Intel Xeon).", "r²SCAN+U single point (24 atoms, 96 k-points, spin-polarised): 2.6 min on 16 vCPUs (Intel Xeon).", "Together these used 90 vCPU-minutes."]}}